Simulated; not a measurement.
{"formula": "Ga(IO3)3", "space_group": "P6_3", "property": "point defect", "of": {"defect": "Sn on Ga's site"}, "method": {"name": "r²SCAN supercell at one k-point, searched from several starting structures in PBEsol, corrected for its size, and set against HSE06's band edges", "program": "VASP 6.6.1, with our DFT code for the band edges and the permittivity, and pydefect 0.10.1 for the correction"}, "notes": ["Charges from +1 to −3 were calculated, in a supercell of 78 atoms whose images lie 10.6 Å apart. There, at one mean-value k-point, away from Γ, VASP relaxed 18 defect structures with PBEsol, and then, with r²SCAN, the best at each charge that the defect held. A relaxation stops, often at its first step in the second functional, once it is predicted to gain under 4 meV more in the first or 8 meV in the second, and that gain is counted. One that runs out of steps may have up to 50 meV left. The size correction (after Kumagai and Oba) uses a static permittivity of 6.7 to 8.8 by axis.", "The remaining notes are on the crystal's structure and ground state.", "The gap in r²SCAN is typically 20 to 30% too narrow, by our tests."], "caution": "Some of these results are doubtful; see the notes after them.", "structure": {"cell": {"a": 9.128, "c": 5.308}, "sites": [["Ga", "2b", "1/3", "2/3", 0], ["I", "6c", 0.0226, 0.3364, 0.642], ["O", "6c", 0.0482, 0.2207, 0.8928], ["O", "6c", 0.127, 0.5498, 0.7894], ["O", "6c", 0.1915, 0.7128, 0.2283]], "relaxed_in": "r²SCAN", "starting_structure": "a measured one from the Crystallography Open Database"}, "values": {"host_band_gap_eV": 4.91, "stable_charges": [1], "further_charges_may_be_stable": true, "transition_levels": [], "formation_energy_with_fermi_level_at_valence_band_top_eV": {"+1": -1.36}, "formation_energy_with_fermi_level_in_mid_gap_eV": 1.09, "growth_for_these_energies": {"chemical_potentials_from_elements_at_0_K_eV": {"Sn": -5.61, "Ga": -5.22}, "in_equilibrium_with": ["solid Ga₂O₃ from the Materials Project", "solid SnO₂ from the Materials Project"]}}, "ground_state": {"method": "r²SCAN", "program": "our DFT code", "energy_above_hull_meV_per_atom": 0, "magnetic_order": "none"}, "notes_on_the_results": {"notes": ["Aligned by the mean electrostatic potential, HSE06's valence-band top lies 0.66 eV below r²SCAN's, and its conduction-band bottom 0.31 eV above r²SCAN's, whose gap is 3.93 eV with the supercell's settings. These values leave out spin–orbit coupling, which narrows the ground state's gap by 0.06 eV. Unless it is said below, a deep level stays put while those edges move, so its depth changes by that edge's shift.", "At a charge of +1, it has 6 O at 2.06 Å, where Ga had 6 O at 1.97 Å. At a charge of −1, it has 6 O at 2.03 to 2.10 Å, where Ga had 6 O at 1.97 Å, and one I atom has moved 1.0 Å off its site. At a charge of −3, it has 6 O at 2.05 to 2.10 Å, where Ga had 6 O at 1.97 Å, and 2 O atoms have moved 0.9 Å off their sites.", "By these energies the crystal can't form from I₂ and O₂ at 1000 K and 1 bar (−1.06 eV for I and −1.10 eV for O), so the growth that needs the least of those gases is taken, whether or not it is the best.", "The following capture's numbers are only for information, and aren't settled, since the energy of one of its two charges isn't. At a charge of −1 the defect can capture a hole from the valence-band top, which frees 3.18 eV. The atoms then move, by 13.4 amu^½ Å in mass-weighted distance, and give 1.44 eV to phonons, so the emission peaks at 1.74 eV. Of that relaxation, 0.21 eV is the correction for the cell's size, mostly for the ions' polarisation beyond it. The motion and its forces are only those within the cell. By the forces that set off that motion, the phonons' mean energy is 38 meV, and so the Huang–Rhys factor is 38. That makes the band 0.55 eV wide at half its height in the cold, and 0.70 eV at 300 K. The two states' parabolas cross 0.53 eV up, which is the classical barrier to capture without light. Any error in HSE06's gap passes into these energies. This capture is at the level (0/−1), 3.18 eV above the valence-band top and 1.72 eV below the conduction-band bottom. That isn't among the levels above, since the state at a charge of 0 misses being stable by 0.37 eV where it comes nearest. In that state, with one unpaired electron and 45% of the atoms' spin on one I, it has 6 O at 2.01 to 2.10 Å, where Ga had 6 O at 1.97 Å.", "At a charge of −1, but for the move of the conduction-band bottom to HSE06's, electrons are bound hardly more deeply than in the perfect crystal, if at all, and may lie on the host. So that charge isn't counted. At a charge of −3, but for the move of the conduction-band bottom to HSE06's, electrons are bound hardly more deeply than in the perfect crystal, if at all, and may lie on the host. So that charge isn't counted. Whether a charge more negative than +1 is stable isn't known, since that turns on an energy that this method can't give.", "These numbers aren't settled, and are only for information. With the Fermi level at the valence-band top, the formation energy came out at 2.56 eV at a charge of 0, 5.74 eV at −1, 10.28 eV at −2 and 13.94 eV at −3. Counted from the valence-band top, the runs put the level (+1/−1) at 3.55 eV and the level (−1/−3) at 4.10 eV.", "With the Fermi level less than 1.36 eV above the valence-band top its energy is below zero, so it would form until it had pushed the Fermi level back.", "Only the nearest neighbours are listed, so longer bonds may be left out. HSE06 often makes so wide a gap too narrow, by a few tenths of an eV or, in the widest, by over 2 eV, so levels may lie further from one edge or both than is given, and one just inside the true gap may be missed. The edges' error also passes into the formation energies of charged states, and of those with a shallow or localised carrier."], "on_the_method": {"known_error": "Twenty donors' levels were 0.15 eV from measured ones on average, but the seven deeper than 0.1 eV were 0.4 off and the worst 1.4; formation energies were 0.5 eV off for Schottky and Frenkel pairs, nearly all in halides, and a like calculation of neutral oxygen vacancies was 0.8 eV off."}}, "run_times": {"this_property": ["Our DFT code, r²SCAN single point (26 atoms, 45 k-points): 16 s on 4 vCPUs (AMD EPYC).", "Our DFT code, HSE06 single point with band energies (26 atoms, 16 k-points, bands at 2 k-points): 63 s on 16 vCPUs (AMD EPYC).", "Our DFT code, r²SCAN single point with band energies (26 atoms, 96 k-points, bands at 4 k-points): 23 s on 4 vCPUs (AMD EPYC).", "Our DFT code, r²SCAN DFPT Γ-point phonons, permittivity and Born charges with their ground state (26 atoms, 45 k-points, further k-points of its own for the field's response): 76 s on 16 vCPUs (AMD EPYC).", "pydefect, finite-size charge corrections, 20 runs: 2 to 3 s each on 4 vCPUs, summing to 44 s.", "Its runs, timed or not, include those on the perfect crystal, and any on an element, but not those behind its hull of competing phases."]}}